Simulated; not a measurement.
{"material": "Ge/Zn₀.₁₈₇₅Mg₀.₈₁₂₅S on GaAs(110)", "family": "junctions between semiconductors of different families", "design": {"substrate": "GaAs", "face": "110", "first": "Ge", "second": "Zn0.1875Mg0.8125S"}, "junction": "Ge/Zn₀.₁₈₇₅Mg₀.₈₁₂₅S on GaAs(110)", "substrate": "GaAs", "face": "110", "method": "VASP. Each layer is strained to the substrate's lattice and relaxed in r²SCAN+rVV10. Its band edges are HSE06's, plus the shift that spin–orbit coupling gives the valence edge in r²SCAN. A superlattice of the two, relaxed in r²SCAN, lines them up. An alloy's conduction edge is the centre of its lowest unfolded valley. Its valence edge comes from the centre of its cell's three top levels, split again by the standard three-band formula, with its parents' calculated splitting under this strain and the cell's own strength of spin–orbit coupling.", "check_against_measurements": {"summary": "Against 14 measured junctions between families, the barrier for holes missed by 0.38 eV on average and by up to 0.75. Ten have germanium or its tin alloy as one side, six of them from one laboratory, and all ten steps came out too large in size. Only two join a III–V to a II–VI, and both came out about 0.2 eV too small. The other two, with silicon and copper chloride, came out 0.6 eV too small, and silicon-rich layers were left out of these rules after that was seen. Ten were measured on (001), where the offset depends on the interface's make-up, and all were calculated on (110). Barriers for electrons missed by 0.34 on average, their changes were no better than predicting none, and the gaps weren't scored.", "properties": {"barrier for holes": {"bar": "missed, with values 0.38 eV off on average against a bar of 0.34, though its error in a change is 0.17 where predicting no change has 0.49", "least_change_taken_as_resolved": "0.65 eV"}}, "failed": {"barrier for electrons": "an error in a change of 0.34 eV, against a bar of 0.17 and 0.33 for predicting no change"}}, "limits": "The atoms are at rest and the interfaces abrupt. Each layer is taken as coherent and uniform, whether or not it could be grown so. This method's gaps are mostly too small, by up to about 0.3 eV in cubic III–V compounds, 0.5 in cubic II–VI ones and 0.9 in ZnO, so it can close a narrow gap that is really open. Real interfaces between families mix and dope each other, which is left out. Against the centre of the top levels in cells of 256 atoms, in r²SCAN without spin–orbit coupling, an alloy's valence edge was mostly within 0.04 eV, but up to 0.12 too low in alloys of very unlike anions, whose highest, partly localised level lay up to 0.18 above it. The small cell also mixes the valleys, so the conduction edge can lie 0.3 eV above the cell's lowest level, and is then uncertain by about 0.1.", "definition": "A barrier is the step in energy that a carrier meets in passing from the first layer into the second, as the mean of the superlattice's two interfaces. For electrons it is the second layer's conduction edge less the first's, and for holes the first layer's valence edge less the second's.", "barriers_eV": {"HSE06": {"electrons": 0.405, "holes": 2.904}, "HSE06 with spin–orbit coupling": {"electrons": 0.405, "holes": 2.991}}, "alignment_as_calculated": "of type I, with both carriers in the first layer, though its smaller barrier is near enough to zero for the method's error to change the type", "first_layer": {"material": "Ge", "cell": "four atoms", "unstrained_a_by_Vegards_law_A": 5.65, "mean_strain_in_plane_percent": 0.02, "strain_along_growth_axis_percent": 0.04, "mean_tensile_stress_in_plane_GPa": -0.0, "mean_bond_lengths_A": {"Ge–Ge": 2.447}, "band_gap_eV": {"HSE06": 0.806, "HSE06 with spin–orbit coupling": 0.711}, "HSE06_valleys_above_conduction_edge_eV": {"L": [0.0, 0.0, -0.0, -0.0], "Γ": [0.08], "Δ": [0.24, 0.24, 0.24], "X": [0.44, 0.44, 0.44]}, "r2SCAN_splitting_of_top_two_valence_bands_eV": 0.002, "structure_before_relaxing": {"cell_A": [[3.996, 0.0, 0.0], [0.0, 5.651, 0.0], [0.0, 0.0, 3.995]], "symbols": ["Ge", "Ge", "Ge", "Ge"], "positions_A": [[0.0, 0.0, 0.999], [0.0, 1.413, 2.996], [1.998, 2.826, 2.996], [1.998, 4.238, 0.999]]}, "structure_after_relaxing": {"cell_A": [[3.996, 0.0, 0.0], [0.0, 5.651, 0.0], [0.0, 0.0, 3.997]], "symbols": ["Ge", "Ge", "Ge", "Ge"], "positions_A": [[0.0, 0.0, 0.999], [-0.0, 1.413, 2.998], [1.998, 2.826, 2.998], [1.998, 4.238, 0.999]]}}, "second_layer": {"material": "Zn0.1875Mg0.8125S", "cell": "one special quasirandom structure of 32 atoms", "unstrained_a_by_Vegards_law_A": 5.595, "mean_strain_in_plane_percent": 1.0, "strain_along_growth_axis_percent": -0.74, "mean_tensile_stress_in_plane_GPa": 1.1, "mean_bond_lengths_A": {"Mg–S": 2.449, "Zn–S": 2.365}, "band_gap_eV": {"HSE06": 4.116, "HSE06 with spin–orbit coupling": 4.107}, "HSE06_valleys_above_conduction_edge_eV": {"Γ": [0.0], "X": [0.55, 0.55, 0.53], "Δ": [0.74, 0.74, 0.73], "L": [1.6, 1.6, 1.69, 1.69]}, "splitting_of_top_two_valence_bands_from_its_parents_under_this_strain_eV": 0.076, "small_cells_own_highest_level_above_the_valence_edge_eV": -0.008, "structure_before_relaxing": {"cell_A": [[7.992, 0.0, 0.0], [0.0, 11.302, 0.0], [0.0, 0.0, 7.865]], "symbols": ["Zn", "S", "Mg", "S", "Mg", "S", "Mg", "S", "Zn", "S", "Mg", "S", "Mg", "S", "Mg", "S", "Mg", "S", "Mg", "S", "Mg", "S", "Mg", "S", "Zn", "S", "Mg", "S", "Mg", "S", "Mg", "S"], "positions_A": [[0.0, 0.0, 0.983], [0.0, 1.413, 2.95], [1.998, 2.826, 2.95], [1.998, 4.238, 0.983], [0.0, 0.0, 4.916], [0.0, 1.413, 6.882], [1.998, 2.826, 6.882], [1.998, 4.238, 4.916], [0.0, 5.651, 0.983], [0.0, 7.064, 2.95], [1.998, 8.476, 2.95], [1.998, 9.889, 0.983], [0.0, 5.651, 4.916], [0.0, 7.064, 6.882], [1.998, 8.476, 6.882], [1.998, 9.889, 4.916], [3.996, 0.0, 0.983], [3.996, 1.413, 2.95], [5.994, 2.826, 2.95], [5.994, 4.238, 0.983], [3.996, 0.0, 4.916], [3.996, 1.413, 6.882], [5.994, 2.826, 6.882], [5.994, 4.238, 4.916], [3.996, 5.651, 0.983], [3.996, 7.064, 2.95], [5.994, 8.476, 2.95], [5.994, 9.889, 0.983], [3.996, 5.651, 4.916], [3.996, 7.064, 6.882], [5.994, 8.476, 6.882], [5.994, 9.889, 4.916]]}, "structure_after_relaxing": {"cell_A": [[7.992, 0.0, 0.0], [0.0, 11.302, 0.0], [0.0, 0.0, 7.854]], "symbols": ["Zn", "S", "Mg", "S", "Mg", "S", "Mg", "S", "Zn", "S", "Mg", "S", "Mg", "S", "Mg", "S", "Mg", "S", "Mg", "S", "Mg", "S", "Mg", "S", "Zn", "S", "Mg", "S", "Mg", "S", "Mg", "S"], "positions_A": [[-0.0, 0.001, 0.982], [-0.0, 1.392, 2.887], [1.993, 2.843, 2.91], [1.998, 4.355, 0.982], [-0.0, -0.019, 4.909], [0.0, 1.393, 6.931], [1.993, 2.843, 6.908], [1.993, 4.232, 4.909], [0.0, 5.654, 0.982], [0.0, 7.02, 2.894], [1.993, 8.446, 2.909], [1.94, 9.946, 0.982], [-0.0, 5.632, 4.909], [-0.0, 7.02, 6.924], [1.993, 8.446, 6.908], [2.0, 9.857, 4.909], [3.996, -0.009, 0.982], [3.996, 1.437, 2.939], [5.999, 2.843, 2.91], [5.994, 4.355, 0.982], [3.996, -0.015, 4.909], [3.996, 1.437, 6.879], [5.999, 2.843, 6.908], [5.999, 4.232, 4.909], [3.996, 5.652, 0.982], [3.996, 7.03, 2.887], [5.999, 8.446, 2.909], [6.052, 9.946, 0.982], [3.996, 5.633, 4.909], [3.996, 7.03, 6.93], [5.999, 8.446, 6.909], [5.991, 9.857, 4.909]]}}, "superlattice_before_relaxing": {"cell_A": [[7.992, 0.0, 0.0], [0.0, 11.302, 0.0], [0.0, 0.0, 31.696]], "symbols": ["Ge", "Ge", "Ge", "Ge", "Ge", "Ge", "Ge", "Ge", "Ge", "Ge", "Ge", "Ge", "Ge", "Ge", "Ge", "Ge", "Ge", "Ge", "Ge", "Ge", "Ge", "Ge", "Ge", "Ge", "Ge", "Ge", "Ge", "Ge", "Ge", "Ge", "Ge", "Ge", "Ge", "Ge", "Ge", "Ge", "Ge", "Ge", "Ge", "Ge", "Ge", "Ge", "Ge", "Ge", "Ge", "Ge", "Ge", "Ge", "Ge", "Ge", "Ge", "Ge", "Ge", "Ge", "Ge", "Ge", "Ge", "Ge", "Ge", "Ge", "Ge", "Ge", "Ge", "Ge", "Zn", "S", "Mg", "S", "Mg", "S", "Mg", "S", "Zn", "S", "Mg", "S", "Mg", "S", "Mg", "S", "Mg", "S", "Mg", "S", "Mg", "S", "Mg", "S", "Zn", "S", "Mg", "S", "Mg", "S", "Mg", "S", "Zn", "S", "Mg", "S", "Mg", "S", "Mg", "S", "Zn", "S", "Mg", "S", "Mg", "S", "Mg", "S", "Mg", "S", "Mg", "S", "Mg", "S", "Mg", "S", "Zn", "S", "Mg", "S", "Mg", "S", "Mg", "S"], "positions_A": [[0.0, 0.0, 0.999], [0.0, 1.413, 2.998], [1.998, 2.826, 2.998], [1.998, 4.238, 0.999], [0.0, 0.0, 4.996], [0.0, 1.413, 6.994], [1.998, 2.826, 6.994], [1.998, 4.238, 4.996], [0.0, 0.0, 8.993], [0.0, 1.413, 10.991], [1.998, 2.826, 10.991], [1.998, 4.238, 8.993], [0.0, 0.0, 12.99], [0.0, 1.413, 14.988], [1.998, 2.826, 14.988], [1.998, 4.238, 12.99], [0.0, 5.651, 0.999], [0.0, 7.064, 2.998], [1.998, 8.477, 2.998], [1.998, 9.889, 0.999], [0.0, 5.651, 4.996], [0.0, 7.064, 6.994], [1.998, 8.477, 6.994], [1.998, 9.889, 4.996], [0.0, 5.651, 8.993], [0.0, 7.064, 10.991], [1.998, 8.477, 10.991], [1.998, 9.889, 8.993], [0.0, 5.651, 12.99], [0.0, 7.064, 14.988], [1.998, 8.477, 14.988], [1.998, 9.889, 12.99], [3.996, 0.0, 0.999], [3.996, 1.413, 2.998], [5.994, 2.826, 2.998], [5.994, 4.238, 0.999], [3.996, 0.0, 4.996], [3.996, 1.413, 6.994], [5.994, 2.826, 6.994], [5.994, 4.238, 4.996], [3.996, 0.0, 8.993], [3.996, 1.413, 10.991], [5.994, 2.826, 10.991], [5.994, 4.238, 8.993], [3.996, 0.0, 12.99], [3.996, 1.413, 14.988], [5.994, 2.826, 14.988], [5.994, 4.238, 12.99], [3.996, 5.651, 0.999], [3.996, 7.064, 2.998], [5.994, 8.477, 2.998], [5.994, 9.889, 0.999], [3.996, 5.651, 4.996], [3.996, 7.064, 6.994], [5.994, 8.477, 6.994], [5.994, 9.889, 4.996], [3.996, 5.651, 8.993], [3.996, 7.064, 10.991], [5.994, 8.477, 10.991], [5.994, 9.889, 8.993], [3.996, 5.651, 12.99], [3.996, 7.064, 14.988], [5.994, 8.477, 14.988], [5.994, 9.889, 12.99], [7.992, 0.001, 16.969], [7.992, 1.392, 18.874], [1.993, 2.843, 18.897], [1.998, 4.355, 16.969], [-0.0, 11.283, 20.896], [-0.0, 1.393, 22.919], [1.993, 2.843, 22.895], [1.993, 4.232, 20.896], [0.0, 5.654, 16.969], [0.0, 7.02, 18.881], [1.993, 8.446, 18.897], [1.94, 9.946, 16.969], [7.992, 5.632, 20.896], [7.992, 7.02, 22.911], [1.993, 8.446, 22.896], [2.0, 9.857, 20.896], [3.996, 11.293, 16.969], [3.996, 1.437, 18.926], [5.999, 2.843, 18.897], [5.994, 4.355, 16.969], [3.996, 11.287, 20.896], [3.996, 1.437, 22.866], [5.999, 2.843, 22.895], [5.999, 4.232, 20.896], [3.996, 5.652, 16.969], [3.996, 7.03, 18.875], [5.999, 8.446, 18.897], [6.052, 9.946, 16.969], [3.996, 5.633, 20.896], [3.996, 7.03, 22.918], [5.999, 8.446, 22.896], [5.991, 9.857, 20.896], [7.992, 0.001, 24.823], [7.992, 1.392, 26.728], [1.993, 2.843, 26.751], [1.998, 4.355, 24.823], [-0.0, 11.283, 28.75], [-0.0, 1.393, 30.773], [1.993, 2.843, 30.75], [1.993, 4.232, 28.75], [0.0, 5.654, 24.823], [0.0, 7.02, 26.735], [1.993, 8.446, 26.751], [1.94, 9.946, 24.823], [7.992, 5.632, 28.75], [7.992, 7.02, 30.766], [1.993, 8.446, 30.75], [2.0, 9.857, 28.75], [3.996, 11.293, 24.823], [3.996, 1.437, 26.78], [5.999, 2.843, 26.751], [5.994, 4.355, 24.823], [3.996, 11.287, 28.75], [3.996, 1.437, 30.72], [5.999, 2.843, 30.75], [5.999, 4.232, 28.75], [3.996, 5.652, 24.823], [3.996, 7.03, 26.729], [5.999, 8.446, 26.751], [6.052, 9.946, 24.823], [3.996, 5.633, 28.75], [3.996, 7.03, 30.772], [5.999, 8.446, 30.75], [5.991, 9.857, 28.75]]}, "superlattice_after_relaxing": {"cell_A": [[7.992, 0.0, 0.0], [0.0, 11.302, 0.0], [0.0, 0.0, 31.696]], "symbols": ["Ge", "Ge", "Ge", "Ge", "Ge", "Ge", "Ge", "Ge", "Ge", "Ge", "Ge", "Ge", "Ge", "Ge", "Ge", "Ge", "Ge", "Ge", "Ge", "Ge", "Ge", "Ge", "Ge", "Ge", "Ge", "Ge", "Ge", "Ge", "Ge", "Ge", "Ge", "Ge", "Ge", "Ge", "Ge", "Ge", "Ge", "Ge", "Ge", "Ge", "Ge", "Ge", "Ge", "Ge", "Ge", "Ge", "Ge", "Ge", "Ge", "Ge", "Ge", "Ge", "Ge", "Ge", "Ge", "Ge", "Ge", "Ge", "Ge", "Ge", "Ge", "Ge", "Ge", "Ge", "Zn", "S", "Mg", "S", "Mg", "S", "Mg", "S", "Zn", "S", "Mg", "S", "Mg", "S", "Mg", "S", "Mg", "S", "Mg", "S", "Mg", "S", "Mg", "S", "Zn", "S", "Mg", "S", "Mg", "S", "Mg", "S", "Zn", "S", "Mg", "S", "Mg", "S", "Mg", "S", "Zn", "S", "Mg", "S", "Mg", "S", "Mg", "S", "Mg", "S", "Mg", "S", "Mg", "S", "Mg", "S", "Zn", "S", "Mg", "S", "Mg", "S", "Mg", "S"], "positions_A": [[0.0, 0.079, 1.129], [0.0, 1.682, 3.0], [1.998, 3.096, 3.035], [1.997, 4.336, 0.937], [0.0, 0.244, 4.998], [0.0, 1.661, 7.003], [1.997, 3.076, 7.039], [1.998, 4.483, 5.042], [0.0, 0.248, 9.006], [0.0, 1.65, 11.011], [2.001, 3.062, 11.039], [1.997, 4.484, 9.04], [-0.0, 0.259, 13.023], [-0.0, 1.538, 15.104], [2.001, 2.954, 14.936], [1.993, 4.497, 13.028], [0.0, 5.732, 1.134], [0.0, 7.333, 3.003], [1.998, 8.745, 3.035], [1.999, 9.988, 0.938], [0.0, 5.895, 4.998], [0.0, 7.311, 7.001], [1.998, 8.724, 7.04], [1.998, 10.133, 5.042], [0.0, 5.9, 9.004], [0.0, 7.318, 10.997], [2.001, 8.726, 11.042], [1.999, 10.138, 9.037], [-0.0, 5.909, 12.985], [-0.0, 7.143, 15.081], [1.986, 8.567, 14.936], [2.002, 10.148, 13.046], [3.996, 0.08, 1.141], [3.996, 1.684, 3.005], [5.994, 3.096, 3.035], [5.995, 4.336, 0.937], [3.996, 0.245, 5.0], [3.996, 1.663, 7.001], [5.994, 3.076, 7.039], [5.994, 4.483, 5.042], [3.996, 0.249, 8.998], [3.996, 1.644, 11.003], [5.991, 3.062, 11.039], [5.994, 4.484, 9.04], [3.996, 0.278, 13.029], [3.996, 1.552, 15.112], [5.991, 2.954, 14.936], [5.999, 4.497, 13.028], [3.996, 5.73, 1.129], [3.996, 7.332, 3.0], [5.994, 8.745, 3.035], [5.992, 9.988, 0.938], [3.996, 5.896, 4.998], [3.996, 7.311, 7.004], [5.994, 8.724, 7.04], [5.993, 10.133, 5.042], [3.996, 5.898, 9.007], [3.996, 7.307, 11.008], [5.99, 8.726, 11.042], [5.993, 10.138, 9.037], [3.996, 5.909, 13.012], [3.996, 7.167, 15.106], [6.006, 8.566, 14.936], [5.989, 10.148, 13.046], [7.992, -0.044, 16.932], [7.992, 1.189, 18.951], [1.99, 2.608, 18.866], [1.999, 4.201, 16.954], [-0.0, 11.049, 20.916], [-0.0, 1.168, 22.912], [1.99, 2.602, 22.85], [1.996, 4.002, 20.865], [-0.0, 5.584, 16.923], [-0.0, 6.8, 18.953], [1.979, 8.206, 18.891], [1.918, 9.78, 16.975], [7.992, 5.384, 20.92], [7.992, 6.793, 22.908], [1.984, 8.217, 22.85], [2.0, 9.642, 20.869], [3.996, 11.126, 17.033], [3.996, 1.227, 19.005], [6.002, 2.608, 18.866], [5.993, 4.201, 16.954], [3.996, 11.058, 20.935], [3.996, 1.213, 22.885], [6.002, 2.602, 22.85], [5.995, 4.002, 20.865], [3.996, 5.593, 16.935], [3.996, 6.833, 18.952], [6.013, 8.206, 18.891], [6.074, 9.78, 16.975], [3.996, 5.397, 20.918], [3.996, 6.818, 22.911], [6.008, 8.217, 22.85], [5.992, 9.642, 20.869], [7.992, -0.236, 24.796], [7.992, 1.157, 26.697], [1.99, 2.59, 26.679], [1.999, 4.116, 24.772], [0.0, 11.023, 28.688], [0.0, 1.196, 30.688], [1.996, 2.634, 30.668], [1.995, 3.995, 28.653], [0.0, 5.412, 24.802], [0.0, 6.775, 26.717], [1.983, 8.197, 26.67], [1.942, 9.717, 24.77], [7.992, 5.375, 28.721], [7.992, 6.862, 30.705], [2.0, 8.294, 30.663], [1.999, 9.633, 28.631], [3.996, 11.063, 24.824], [3.996, 1.201, 26.782], [6.002, 2.59, 26.679], [5.993, 4.116, 24.772], [3.996, 11.026, 28.729], [3.996, 1.201, 30.714], [5.995, 2.634, 30.668], [5.997, 3.995, 28.653], [3.996, 5.419, 24.797], [3.996, 6.8, 26.703], [6.009, 8.197, 26.67], [6.049, 9.717, 24.77], [3.996, 5.376, 28.7], [3.996, 6.856, 30.694], [5.992, 8.294, 30.663], [5.993, 9.633, 28.631]]}, "run_times": ["r²SCAN+rVV10 relaxation of a strained layer in VASP, 2 runs (4 to 32 atoms): 121 to 1,793 s each on 16 vCPUs (AMD EPYC, Intel Xeon).", "r²SCAN and HSE06 levels of a strained layer in VASP, 2 runs (4 to 32 atoms): 413 to 1,274 s each on 16 vCPUs (AMD EPYC, Intel Xeon).", "r²SCAN levels of a strained layer, without and with spin–orbit coupling, in VASP, 2 runs (4 to 32 atoms): 45 to 427 s each on 16 vCPUs (AMD EPYC, Intel Xeon).", "r²SCAN relaxation of the superlattice in VASP (128 atoms): 3,748 s on 60 vCPUs (AMD EPYC)."]}